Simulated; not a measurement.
{"formula": "BaCa2PdO5", "space_group": "Immm", "property": "band gap", "method": {"name": "HSE06, without phonons or spin–orbit coupling, but for the values that name the coupling", "program": "dft", "known_error": "We have no test on such crystals, and in our tests on nine compounds of Pd, Pt or Ir without moments, none an oxide, fluoride or chloride, HSE06 missed the measured gap by 0.3 eV on average, either way."}, "notes": ["HSE06's band edges were sought on its k-mesh, at points where the ground state's bands lie at or near their edges, and where its own levels pointed to a narrower gap. So a place that symmetry doesn't fix is usually taken from those bands, and is only rough.", "The change that spin–orbit coupling makes to the gap is from HSE06 made self-consistent with it.", "Coordinates of k are in the reciprocal axes of the conventional cell."], "caution": "The crystal's structure or ground state is in some doubt; see the notes after the results.", "values": {"band_gap_eV": 1.28, "gap_type": "indirect", "valence_top_at": "near k = (0.51, 0, 0)", "conduction_bottom_at": "Γ", "least_direct_gap_eV": 1.52, "least_direct_gap_at": "Γ", "band_gap_with_spin_orbit_eV": 1.29, "least_direct_gap_with_spin_orbit_eV": 1.54}, "structure": {"cell": {"a": 3.893, "b": 5.786, "c": 11.12}, "sites": [["Ba", "2a", 0, 0, 0], ["Ca", "4j", 0.5, 0, 0.2891], ["Pd", "2c", 0.5, 0.5, 0], ["O", "2d", 0.5, 0, 0.5], ["O", "8l", 0, 0.2345, 0.3646]], "relaxed_in": "r²SCAN", "starting_structure": "a calculated one, made by putting other elements into a structure from the Materials Project or the Crystallography Open Database and relaxing it with the learned potential PET-OMat"}, "ground_state": {"method": "r²SCAN", "program": "dft", "energy_above_hull_meV_per_atom": 37, "band_gap_eV": 0.0, "magnetic_order": "none"}, "notes_on_the_results": {"notes": ["The structure was relaxed as a metal's, since r²SCAN leaves it no gap.", "The remaining notes are on the crystal's structure and ground state.", "The ground state's bands, in r²SCAN, touch or overlap only slightly, and that functional can close a real gap."]}, "run_times": {"this_property": ["HSE06 single point with band energies (9 atoms, 135 k-points, bands at 9 k-points): 28 s on 16 vCPUs (AMD EPYC).", "r²SCAN+SOC single point with band energies (9 atoms, 192 k-points, with a search for the band edges over many further k-points): 15 s on 16 vCPUs (AMD EPYC).", "HSE06+SOC single point with band energies (9 atoms, 135 k-points, bands at 1 k-point): 2.3 min on 16 vCPUs (AMD EPYC).", "Together these used 48 vCPU-minutes."]}}